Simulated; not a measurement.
{"material": "amorphous Al₃₆B₂₅Si₂₂Ge₁₇ oxide", "family": "silicate glasses and oxynitrides", "design": {"base": "Al", "second": "B", "second_percent": 25, "third": "Si", "third_percent": 22, "fourth": "Ge", "fourth_percent": 17, "nitrogen": 0}, "nominal_atomic_percent": {"Al": 13.36, "B": 9.28, "Ge": 6.31, "O": 62.89, "Si": 8.16}, "method": "One cell of this glass, which learned potentials quenched from the melt and DFT then relaxed. One cell's values scatter about the glass's. Springs kept the hot anions from pairing. So fast a quench leaves more disorder than a real glass has, and the composition may really crystallise or unmix. VASP then calculated the cells in r²SCAN+rVV10 at one k-point, without spin. A cell counts as relaxed if no force is over 0.15 eV/Å. A learned potential proposes how the ions follow a strain or a field, and directions in which it slides are pinned. That can leave one cell's modulus a fifth too high. The moduli are Voigt's averages, an upper bound. Neighbours are counted within 1.32 times the cation's usual distance to its three nearest anions, and their means are over the cations. The mean bond length averages each kind of bond's median. The formation energy is from the elements' crystals and molecules, whose runs had their own cutoff and k-meshes, with no correction. The electrons' responses are plain r²SCAN's. The spectrum is of independent electrons on a finer mesh, with the empty bands raised by HSE06's shift. Tauc's line is fitted where α is 30,000 to 200,000 per cm, and no gap is given where it ends well below the cells' lowest transitions. The index is at 633 nm, from ε∞ in a finite field, with that spectrum's dispersion.", "check_against_measurements": {"summary": "Against measurements on dense films and bulk glasses of oxides and oxynitrides, this method's mean error, and its root-mean-square error in a change, were: density 1% low and 5% (45 cases); Young's modulus 18% low and 21% (29 cases); index 1% high and 3% (34 cases); dielectric constant κ 3% low and 37% (76 cases); Tauc gap 13% low and 23% (31 cases, and 1 with no value). Over amorphous materials of all sorts, they were 1% high and 2% for 50 bond lengths, and 1% high and 13% for 53 coordination numbers. No formation energy or thermal conductivity was compared.", "properties": {"density": {"bar": "met", "least_change_taken_as_resolved": "12%"}, "Young's modulus": {"bar": "missed, with an error in a change of 21% (23% among films), against a bar of 11% and 64% for predicting no change", "least_change_taken_as_resolved": "26%"}, "refractive index": {"bar": "missed, with an error in a change of 4.1% among films, against a bar of 3.5% and 19% for predicting no change", "least_change_taken_as_resolved": "7%"}, "dielectric constant κ": {"bar": "missed, with an error in a change of 37% (45% among films), against a bar of 15% and 90% for predicting no change", "least_change_taken_as_resolved": "57%"}, "Tauc gap": {"bar": "missed, with an error in a change of 23%, against a bar of 9% and 39% for predicting no change", "least_change_taken_as_resolved": "26%"}, "mean bond length": {"bar": "missed, with an error in a change of 2.7% among films, against a bar of 2% and 22% for predicting no change", "least_change_taken_as_resolved": "4%"}, "mean coordination number": {"bar": "missed, with an error in a change of 13% (15% among films), against a bar of 10% and 69% for predicting no change", "least_change_taken_as_resolved": "17%"}}}, "atoms_in_the_cell": {"Al": 13, "B": 9, "Ge": 7, "O": 63, "Si": 8}, "density_g_per_cm3": 2.755, "youngs_modulus_gpa": 60.48, "mean_coordination": 3.892, "mean_bond_length_angstrom": 1.667, "formation_energy_ev_per_atom": -2.643, "static_dielectric_constant": 5.745, "refractive_index": 1.57, "tauc_gap_ev": 5.467, "bulk_modulus_gpa": 49.627, "shear_modulus_gpa": 23.317, "electronic_dielectric_constant": 2.428, "hse06_gap_between_levels_at_gamma_ev": 4.483, "failures": [], "structure_from_the_learned_potential": {"cubic_cell_side_angstrom": 10.985, "positions_angstrom": {"Al": [[3.904, 10.929, 10.336], [10.005, 3.446, 10.923], [1.343, 0.725, 3.87], [7.622, 0.383, 6.987], [6.221, 4.68, 4.747], [4.615, 5.595, 10.868], [1.914, 8.511, 3.454], [7.062, 3.337, 0.524], [9.105, 8.998, 2.436], [2.138, 7.565, 6.819], [6.54, 9.045, 9.289], [6.638, 7.471, 4.409], [3.76, 0.136, 2.666]], "B": [[1.149, 7.147, 10.68], [3.004, 4.353, 1.578], [2.012, 9.042, 9.322], [8.029, 2.942, 3.201], [5.984, 4.5, 7.718], [4.415, 7.119, 8.396], [10.825, 5.641, 4.141], [8.305, 7.707, 0.093], [8.672, 3.231, 5.623]], "Ge": [[8.948, 5.927, 6.176], [10.609, 1.084, 6.35], [10.833, 8.98, 5.085], [10.821, 7.194, 8.294], [3.833, 2.726, 4.828], [6.384, 10.044, 4.325], [3.952, 2.619, 8.054]], "O": [[1.671, 4.004, 1.692], [10.034, 8.772, 8.747], [5.372, 10.797, 3.189], [7.449, 6.179, 5.277], [7.007, 5.205, 8.329], [0.524, 1.389, 7.803], [0.63, 3.821, 6.98], [8.359, 3.88, 10.319], [7.106, 0.203, 5.379], [2.297, 10.214, 3.32], [4.428, 1.395, 9.271], [0.22, 10.735, 5.246], [3.654, 0.236, 0.979], [0.742, 6.521, 6.968], [1.709, 8.382, 10.495], [7.657, 8.775, 3.581], [2.834, 10.089, 9.323], [9.475, 8.702, 6.121], [3.068, 1.5, 3.759], [1.491, 8.576, 8.132], [5.233, 3.349, 4.113], [10.959, 4.327, 4.505], [5.701, 10.517, 9.881], [3.509, 4.991, 2.7], [5.757, 4.513, 6.41], [0.295, 1.052, 2.575], [7.56, 9.624, 7.855], [6.48, 1.87, 10.878], [1.44, 6.506, 0.857], [7.581, 8.733, 10.605], [10.976, 3.378, 9.524], [8.915, 1.956, 3.185], [5.596, 6.175, 3.716], [9.105, 10.638, 1.996], [8.95, 4.207, 6.495], [10.014, 6.476, 4.847], [8.324, 6.53, 10.319], [5.674, 8.694, 5.151], [0.306, 6.514, 9.814], [9.085, 1.96, 5.925], [10.281, 4.733, 1.076], [10.778, 8.774, 3.356], [3.692, 4.224, 0.445], [6.911, 1.335, 8.218], [9.189, 6.606, 7.731], [0.796, 1.991, 5.17], [1.509, 8.327, 5.24], [0.498, 6.104, 3.063], [7.833, 3.544, 4.522], [6.276, 4.872, 10.862], [4.792, 6.75, 1.196], [3.296, 7.557, 3.233], [2.579, 3.935, 5.143], [5.459, 7.961, 8.603], [7.351, 3.525, 2.212], [9.613, 1.932, 0.665], [5.199, 3.727, 8.547], [4.0, 1.949, 6.436], [9.397, 0.0, 7.258], [2.427, 3.042, 8.689], [9.02, 7.76, 1.244], [4.055, 6.229, 9.364], [3.733, 7.161, 7.194]], "Si": [[7.546, 5.239, 9.858], [4.275, 6.411, 2.664], [9.154, 9.388, 7.595], [1.049, 3.597, 5.456], [0.669, 5.28, 1.629], [6.071, 1.12, 9.558], [0.865, 2.92, 8.317], [9.772, 1.111, 2.032]]}}, "structure_relaxed_by_dft": {"cubic_cell_side_angstrom": 10.968, "positions_angstrom": {"Al": [[3.905, 10.911, 10.306], [9.98, 3.45, 10.92], [1.331, 0.706, 3.877], [7.7, 0.498, 6.924], [6.199, 4.678, 4.729], [4.598, 5.575, 10.838], [1.885, 8.487, 3.442], [7.039, 3.348, 0.515], [9.098, 8.982, 2.434], [2.141, 7.54, 6.786], [6.535, 9.05, 9.253], [6.632, 7.459, 4.403], [3.733, 0.129, 2.653]], "B": [[1.166, 7.12, 10.663], [3.01, 4.324, 1.587], [2.015, 9.023, 9.301], [8.004, 2.929, 3.207], [5.973, 4.503, 7.695], [4.41, 7.099, 8.376], [10.807, 5.647, 4.139], [8.313, 7.714, 0.078], [8.619, 3.211, 5.641]], "Ge": [[8.932, 5.92, 6.173], [10.615, 1.072, 6.365], [10.804, 8.947, 5.087], [10.829, 7.177, 8.276], [3.816, 2.718, 4.818], [6.371, 10.026, 4.317], [3.946, 2.631, 8.037]], "O": [[1.67, 3.981, 1.698], [10.018, 8.741, 8.75], [5.344, 10.768, 3.181], [7.433, 6.164, 5.271], [7.004, 5.207, 8.299], [0.562, 1.399, 7.81], [0.599, 3.815, 6.974], [8.348, 3.888, 10.305], [7.13, 0.194, 5.348], [2.277, 10.189, 3.3], [4.416, 1.389, 9.234], [0.226, 10.705, 5.243], [3.648, 0.254, 0.965], [0.753, 6.486, 6.936], [1.722, 8.359, 10.48], [7.65, 8.749, 3.57], [2.834, 10.072, 9.291], [9.443, 8.687, 6.127], [3.045, 1.484, 3.763], [1.488, 8.538, 8.113], [5.221, 3.337, 4.097], [10.928, 4.332, 4.499], [5.691, 10.509, 9.856], [3.507, 4.975, 2.706], [5.729, 4.51, 6.39], [0.299, 1.058, 2.576], [7.546, 9.642, 7.845], [6.47, 1.882, 10.838], [1.456, 6.479, 0.859], [7.578, 8.736, 10.574], [0.002, 3.386, 9.538], [8.905, 1.952, 3.208], [5.588, 6.17, 3.7], [9.085, 10.626, 2.012], [8.93, 4.194, 6.487], [9.99, 6.486, 4.838], [8.318, 6.531, 10.294], [5.659, 8.672, 5.15], [0.33, 6.479, 9.794], [9.007, 1.926, 5.996], [10.26, 4.726, 1.105], [10.766, 8.755, 3.346], [3.709, 4.191, 0.457], [6.909, 1.356, 8.182], [9.192, 6.576, 7.735], [0.759, 1.99, 5.161], [1.507, 8.307, 5.228], [0.519, 6.107, 3.069], [7.793, 3.523, 4.529], [6.265, 4.878, 10.831], [4.762, 6.732, 1.179], [3.28, 7.549, 3.223], [2.562, 3.931, 5.144], [5.459, 7.931, 8.616], [7.332, 3.509, 2.207], [9.589, 1.94, 0.681], [5.197, 3.73, 8.536], [3.985, 1.937, 6.427], [9.427, 10.964, 7.279], [2.435, 3.103, 8.675], [9.043, 7.766, 1.222], [4.03, 6.205, 9.34], [3.74, 7.149, 7.165]], "Si": [[7.539, 5.246, 9.83], [4.262, 6.406, 2.658], [9.128, 9.373, 7.609], [1.028, 3.597, 5.452], [0.676, 5.267, 1.64], [6.066, 1.127, 9.519], [0.871, 2.94, 8.32], [9.757, 1.112, 2.045]]}}, "run_times": ["melt and quench on the learned potential PET-MAD-S 1.6 (with VASP's single points, to correct its pressure), 6 runs (97 to 100 atoms): 8,105 to 9,355 s each on 4 vCPUs (AMD EPYC).", "r²SCAN+rVV10 relaxation in VASP, 6 runs (97 to 100 atoms): 377 to 807 s each on 16 vCPUs (AMD EPYC, Intel Xeon).", "r²SCAN response to a field in VASP, 4 runs (97 to 100 atoms): 1,499 to 1,946 s each on 16 vCPUs (AMD EPYC).", "r²SCAN response to a field in VASP (again, by damped steps, as the Born charges had missed their sum rule), 4 runs (97 to 100 atoms): 966 to 3,239 s each on 16 vCPUs (AMD EPYC, Intel Xeon).", "r²SCAN+rVV10 force constants in VASP, 4 runs (97 to 100 atoms): 1,049 to 1,340 s each on 16 vCPUs (AMD EPYC, Intel Xeon).", "r²SCAN+rVV10 elastic constants in VASP, 6 runs (97 to 100 atoms): 1,376 to 2,372 s each on 16 vCPUs (AMD EPYC, Intel Xeon).", "HSE06 levels in VASP, 4 runs (97 to 100 atoms): 118 to 175 s each on 16 vCPUs (AMD EPYC, Intel Xeon).", "r²SCAN optical spectrum in VASP, 4 runs (97 to 100 atoms): 429 to 860 s each on 16 vCPUs (AMD EPYC, Intel Xeon)."]}